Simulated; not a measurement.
{"formula": "CaO", "space_group": "P6_3/mmc", "property": "lattice thermal conductivity", "of": {"temperature_K": 600}, "method": {"name": "the phonons' Boltzmann equation with three-phonon, four-phonon and isotope scattering, and wave-like tunnelling between branches, on forces from r²SCAN", "program": "The DFT code, phono3py 4.13 and FourPhonon 1.3, with our own scripts for the force constants", "known_error": "In our test of r²SCAN near 300 K on 44 crystals that are bonded in three dimensions, it lay typically 13% above single crystals' measured values and 50% above polycrystals', and one in ten was off by a factor of 2."}, "notes": ["The conductivity is a mean over directions, for the perfect lattice as it is at 0 K, whether or not that survives to this temperature.", "The force constants were fitted to the forces in 84 randomly displaced supercells, with Born charges found by perturbation theory with r²SCAN.", "The strongest bonds set the cubic forces' share, which says little of a loosely held atom.", "The carriers' medians are weighted by the heat that each mode carries, and that of the free path needn't be the product of the other two. These medians follow whichever modes still carry the heat, so more scattering can raise them.", "The carriers' speed along a direction is only its part that way, and the figures that name no direction are of the mean.", "Branches are counted from the lowest at each wavevector.", "The phonons' mesh has 3,757 wavevectors, and a listed mode's share of the heat is that of all its equivalent wavevectors together. The modes nearest Γ also stand for the longer waves that the mesh misses, so their shares, and those of the lowest frequencies, depend on the mesh.", "Tunnelling between branches is in the conductivity, and is left out of the shares of the heat and of the medians.", "The grains' walls are taken to scatter every phonon. The values by axis within one grain include tunnelling.", "Wavevectors q are in the reciprocal axes of the conventional cell.", "The remaining notes are on the crystal's structure and ground state.", "The gap in r²SCAN is typically 20 to 30% too narrow, by our tests."], "values": {"conductivity_W_per_m_K": 19, "conductivity_by_axis_W_per_m_K": {"a": 14, "b": 14, "c": 29}, "isotopically_pure_conductivity_W_per_m_K": 19, "conductivity_in_100_nm_grains_W_per_m_K": 13, "conductivity_by_axis_within_one_100_nm_grain_W_per_m_K": {"a": 9.2, "b": 9.2, "c": 20}, "frequency_below_which_heat_is_carried_in_100_nm_grains_cm-1": {"50%": 137, "90%": 263}, "percent_of_heat_by_the_lowest_three_branches_in_100_nm_grains": 74, "lattice_thermal_diffusivity_mm2_per_s": 8.0, "isochoric_heat_capacity_MJ_per_m3_K": 2.41, "heat_carriers": {"median_free_path_nm": 31, "median_speed_km_per_s": 4.3, "median_lifetime_ps": 6.7, "percent_of_heat_capacity_that_carries_half_the_heat": 3.3}, "heat_carriers_along_the_best_direction": {"median_speed_km_per_s": 3.8, "median_lifetime_ps": 6.8, "percent_of_heat_capacity_that_carries_half_the_heat": 2.3}, "heat_carriers_along_the_worst_direction": {"median_speed_km_per_s": 2.9, "median_lifetime_ps": 6.6, "percent_of_heat_capacity_that_carries_half_the_heat": 1.5}, "frequency_below_which_heat_is_carried_cm-1": {"50%": 106, "90%": 248}, "percent_of_heat_by_frequency_cm-1": {"0 to 50": 20, "50 to 100": 27, "100 to 150": 21, "150 to 200": 10, "200 to 250": 12, "250 to 300": 7, "over 300": 3}, "percent_of_heat_by_branch": {"1": 42, "2": 21, "3": 19, "4": 7, "5": 8, "6": 1, "7 to 12": 3}, "modes_that_carry_the_most_heat": [{"branch": 2, "at": "q = (1/17, 0, 0)", "equivalent_wavevectors": 6, "frequency_cm-1": 27, "speed_km_per_s": 4.7, "lifetime_ps": 300, "percent_of_heat": 6.5}, {"branch": 1, "at": "q = (1/17, 0, 1/13)", "equivalent_wavevectors": 12, "frequency_cm-1": 29, "speed_km_per_s": 4.4, "lifetime_ps": 63, "percent_of_heat": 2.0}, {"branch": 3, "at": "q = (1/17, 0, 1/13)", "equivalent_wavevectors": 12, "frequency_cm-1": 61, "speed_km_per_s": 7.9, "lifetime_ps": 17, "percent_of_heat": 1.8}, {"branch": 3, "at": "q = (1/17, 0, 0)", "equivalent_wavevectors": 6, "frequency_cm-1": 38, "speed_km_per_s": 6.6, "lifetime_ps": 42, "percent_of_heat": 1.8}, {"branch": 2, "at": "q = (1/17, 1/17, 0)", "equivalent_wavevectors": 6, "frequency_cm-1": 47, "speed_km_per_s": 4.7, "lifetime_ps": 100, "percent_of_heat": 1.7}, {"branch": 1, "at": "q = (0, 0, 1/13)", "equivalent_wavevectors": 2, "frequency_cm-1": 26, "speed_km_per_s": 4.7, "lifetime_ps": 210, "percent_of_heat": 1.5}, {"branch": 2, "at": "q = (0, 0, 1/13)", "equivalent_wavevectors": 2, "frequency_cm-1": 26, "speed_km_per_s": 4.7, "lifetime_ps": 210, "percent_of_heat": 1.5}, {"branch": 1, "at": "q = (1/17, 0, 2/13)", "equivalent_wavevectors": 12, "frequency_cm-1": 53, "speed_km_per_s": 4.5, "lifetime_ps": 50, "percent_of_heat": 1.3}], "heat_capacity_weighted_anharmonic_linewidth_percent_of_frequency": 2.8, "cubic_forces_at_classical_thermal_displacements_percent_of_harmonic": 23, "four_phonon_percent_of_heat_carrying_phonons_scattering": 12, "tunnelling_percent_of_conductivity": 1}, "structure": {"cell": {"a": 3.981, "c": 4.77}, "sites": [["Ca", "2c", "1/3", "2/3", 0.25], ["O", "2d", "1/3", "2/3", 0.75]], "relaxed_in": "r²SCAN", "starting_structure": "a calculated one from the Alexandria database"}, "ground_state": {"method": "r²SCAN", "program": "dft", "energy_above_hull_meV_per_atom": 101, "magnetic_order": "none"}, "notes_on_the_results": {"notes": ["The conductivity would be 15% higher without four-phonon scattering, and 5% lower in the relaxation-time approximation.", "Our own correction for the longest sound waves, which phono3py's mesh samples poorly, gives 7% of the conductivity.", "By the fitted force constants, the lowest optical mode at Γ is 204 cm⁻¹, moving the atoms mostly perpendicular to c, with 80% of its kinetic energy on Ca and 20% on O; and the lowest mode of the waves that double the cell, at M, is 71 cm⁻¹, moving the atoms mostly perpendicular to c, with 70% of its kinetic energy on Ca and 30% on O. A mode can be low because its atoms are heavy, so these shares needn't show which atom is held most loosely.", "A separate calculation of its harmonic spectrum, by frozen waves, found no imaginary mode at its own wavevectors.", "The remaining notes are on the crystal's structure and ground state.", "The crystal lies 101 meV per atom above another structure of this formula, a measured one (COD 9006712) in space group Fm-3m."]}, "run_times": {"this_property": ["Drawing of randomly displaced supercells: 1 s on 4 vCPUs (Intel Xeon).", "r²SCAN single point, 88 runs: from 6 s (16 atoms, 2×2×2 k-mesh) to 28 s (32 atoms, 12 k-points) on 4 vCPUs (Intel Xeon), summing to 19 min.", "r²SCAN DFPT permittivity and Born charges with their ground state (4 atoms, 180 k-points, further k-points of its own for the field's response): 9 s on 4 vCPUs (Intel Xeon).", "phono3py and FourPhonon, phonon Boltzmann transport with three-phonon scattering and randomly sampled four-phonon processes, after a fit of force constants to given forces (4 atoms, 3,757 three-phonon q-points): 3.1 min on 16 vCPUs (AMD EPYC).", "Together these used 2.1 vCPU-hours."]}}